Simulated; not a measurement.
{"formula": "K2AgAs", "space_group": "Cmcm", "property": "Seebeck coefficient against doping and temperature", "of": {"carriers": "electrons"}, "method": {"name": "Boltzmann equation at a constant relaxation time, on r²SCAN's bands with spin–orbit coupling and without rVV10", "program": "The DFT code and BoltzTraP2 26.3.1", "known_error": "In our only tests with gaps over 1 eV in r²SCAN, on three oxides and TiCoSb, whose gaps reach 2.2 eV, it fell short of all 14 measured coefficients, typically by a third."}, "notes": ["BoltzTraP2 interpolated the bands from 235 k-points that symmetry leaves distinct, and misses further points near the edges by about 1 meV.", "Each mass is that of one parabolic band with as many electrons and the same conductivity or Seebeck coefficient.", "The values without an axis are for grains of all orientations side by side.", "While one sign of carrier conducts, the coefficient depends on how the relaxation time changes with energy, and not on its length. The second set of values has scattering in proportion to the density of states, which in doped crystals missed measurements by more, nearly always falling short, and sometimes had the wrong sign.", "Doping only moves the Fermi level in the static crystal's bands, which is crude at 10²¹ per cm³. Phonon drag and polarons are left out, and whether the crystal can be so doped or so heated isn't calculated.", "The remaining notes are on the crystal's structure and ground state.", "The gap in r²SCAN+rVV10 is typically 20 to 30% too narrow, by our tests."], "caution": "Some of these results are doubtful; see the notes after them.", "structure": {"cell": {"a": 9.894, "b": 7.873, "c": 5.949}, "sites": [["K", "8g", 0.1713, 0.3577, 0.25], ["Ag", "4a", 0, 0, 0], ["As", "4c", 0, 0.7391, 0.25]], "relaxed_in": "r²SCAN+rVV10", "starting_structure": "a measured one from the Crystallography Open Database"}, "values": {"net_doping_per_cm3": [1e+18, 1e+19, 1e+20, 1e+21], "seebeck_coefficient_microvolt_per_K": {"300 K": [-417, -224, -76, -34], "600 K": [-512, -316, -145, -67], "900 K": [-581, -385, -205, -99]}, "seebeck_coefficient_with_scattering_by_density_of_states_microvolt_per_K": {"300 K": [-372, -183, -40, 23], "600 K": [-453, -258, -82, 18], "900 K": [-504, -307, -121, 3]}, "seebeck_coefficient_by_axis_microvolt_per_K": {"a": {"300 K": [-412, -220, -70, -25], "600 K": [-502, -307, -134, -71], "900 K": [-570, -374, -195, -117]}, "b": {"300 K": [-427, -233, -81, -10], "600 K": [-523, -328, -156, -46], "900 K": [-591, -395, -212, -96]}, "c": {"300 K": [-416, -224, -76, -41], "600 K": [-512, -316, -146, -70], "900 K": [-582, -386, -206, -96]}}, "conductivity_over_relaxation_time_1e18_per_ohm_m_s": {"300 K": [0.067, 0.67, 6.2, 43], "600 K": [0.063, 0.63, 6.0, 41], "900 K": [0.058, 0.58, 5.5, 38]}, "conductivity_over_relaxation_time_by_axis_1e18_per_ohm_m_s": {"a": {"300 K": [0.039, 0.39, 3.4, 17], "600 K": [0.035, 0.35, 3.1, 17], "900 K": [0.031, 0.3, 2.8, 18]}, "b": {"300 K": [0.023, 0.24, 2.4, 18], "600 K": [0.024, 0.24, 2.4, 16], "900 K": [0.023, 0.23, 2.3, 16]}, "c": {"300 K": [0.14, 1.4, 13, 93], "600 K": [0.13, 1.3, 12, 88], "900 K": [0.12, 1.2, 11, 81]}}, "undoped_seebeck_coefficient_microvolt_per_K": {"900 K": -724}, "undoped_seebeck_coefficient_with_scattering_by_density_of_states_microvolt_per_K": {"900 K": -829}, "undoped_seebeck_coefficient_by_axis_microvolt_per_K": {"a": {"900 K": -750}, "b": {"900 K": -480}, "c": {"900 K": -773}}, "undoped_conductivity_over_relaxation_time_1e18_per_ohm_m_s": {"900 K": 0.0013}, "undoped_conductivity_over_relaxation_time_by_axis_1e18_per_ohm_m_s": {"a": {"900 K": 0.00067}, "b": {"900 K": 0.0006}, "c": {"900 K": 0.0026}}, "undoped_carriers_of_each_sign_per_cm3": {"900 K": 2e+16}, "fermi_level_above_the_conduction_band_bottom_eV": {"300 K": [-0.06, 0.01, 0.13, 0.43], "600 K": [-0.18, -0.05, 0.11, 0.41], "900 K": [-0.32, -0.14, 0.07, 0.38]}, "conductivity_mass_in_electron_masses": {"300 K": [0.42, 0.42, 0.45, 0.66], "600 K": [0.44, 0.45, 0.47, 0.69], "900 K": [0.49, 0.49, 0.52, 0.74]}, "seebeck_mass_in_electron_masses": {"300 K": [0.55, 0.55, 0.56, 1.1], "600 K": [0.58, 0.58, 0.63, 1.1], "900 K": [0.66, 0.66, 0.72, 1.2]}, "highest_power_factor_over_relaxation_time_1e10_W_per_m_K2_s": {"300 K": 5.0, "600 K": 18, "900 K": 38}, "doping_at_that_power_factor_per_cm3": {"300 K": 1e+21, "600 K": 1e+21, "900 K": 1e+21}, "seebeck_coefficient_at_that_power_factor_microvolt_per_K": {"300 K": -34, "600 K": -67, "900 K": -99}, "with_a_coefficient_of_at_least_100_microvolt_per_K": {"highest_power_factor_over_relaxation_time_1e10_W_per_m_K2_s": {"300 K": 4.0, "600 K": 14, "900 K": 37}, "doping_at_that_power_factor_per_cm3": {"300 K": 3e+19, "600 K": 3e+20, "900 K": 1e+21}, "seebeck_coefficient_at_that_power_factor_microvolt_per_K": {"300 K": -136, "600 K": -100, "900 K": -100}}, "gap_of_these_bands_eV": 1.48}, "ground_state": {"method": "r²SCAN+rVV10", "program": "dft", "energy_above_hull_meV_per_atom": 0, "magnetic_order": "none"}, "notes_on_the_results": {"notes": ["The bands have a gap of 1.48 eV, against a gap of 1.49 eV without spin–orbit coupling.", "Within 0.3 eV of their bottom, the conduction bands have minima at Γ (one valley) and at Γ (one valley, 0.20 eV higher).", "The undoped values hang on the gap, and the coefficient above all on the assumption that electrons and holes have the same relaxation time. At 900 K they hold only for a perfect crystal, since a real one's defects can outnumber so few carriers. At 900 K the coefficient can be tens of μV/K off, since the sums count no state over 18 kT from the Fermi level. At 300 and 600 K the gap is too wide for the sums to give them.", "The highest power factor is sought among the dopings of 10¹⁷ to 10²¹ per cm³ that give the coefficient the carriers' own sign, and leave the Fermi level within 0.5 eV of the gap. At 300, 600 and 900 K it is still rising at one of those limits. At 300, 600 and 900 K its coefficient is under 100 μV/K in size, so the carriers' own conduction of heat would leave a poor thermoelectric.", "The remaining notes are on the crystal's structure and ground state.", "The crystal's relaxation began in space group C222_1 with 8 atoms in the primitive cell, and ended within 0.03 Å of the higher symmetry of space group Cmcm."]}, "run_times": {"this_property": ["r²SCAN single point, 2 runs (8 atoms): 7 s (36 k-points) and 10 s (180 k-points) on 4 vCPUs.", "r²SCAN single point with band energies, 2 runs (8 atoms, 36 k-points): 6 s (bands at 8 k-points) and 24 s (bands at 70 k-points) on 4 vCPUs (AMD EPYC).", "r²SCAN+SOC single point with band energies, 3 runs (8 atoms, 36 k-points): from 13 s (bands at 39 k-points) to 35 s (bands at 163 k-points) on 16 vCPUs (AMD EPYC), summing to 68 s.", "BoltzTraP2, band interpolation and Boltzmann transport (8 atoms, 9 bands, 235 irreducible k-points): 3 s on 4 vCPUs (AMD EPYC).", "BoltzTraP2, band interpolation and search for valleys (8 atoms, 9 bands, 235 irreducible k-points): 2 s on 4 vCPUs (AMD EPYC).", "Together these used 22 vCPU-minutes."]}}